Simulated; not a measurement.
{"formula": "Sc3CoPt2", "space_group": "Cmmm", "property": "magnetic ground state among collinear orders", "method": {"name": "r²SCAN", "program": "dft", "known_error": "On metals of V to Ni other than oxides and halides in our tests, it told rightly whether a magnet has a net moment or is an antiferromagnet in 82 of 96, made strong magnets' net moments 14% too large on average, and gave moments to 13 of 22 that have no magnetic order. Its competing phases and elements may have used any of our builds. Put on one zero, their energies agreed within 0.13 meV per atom in nine of ten, but about one magnetic run in fifty ended in another state."}, "notes": ["The moments are spins alone, and a site's is that within a sphere whose radius is about 0.4 of its atom's shortest bond.", "A label such as Sc1 counts that element's sites, in the structure's order.", "The values with spin–orbit coupling rest on a further run, with no atom moved and the spins started along c. All the others leave it out.", "The polarisation is averaged over about 0.1 eV.", "Moments that are too large can reverse the polarisation's sign, as they do in iron.", "r²SCAN puts the magnetic metals Cr, Fe and Co too low in energy beside many of their compounds, so one that has been made can seem unstable, most of all where that element is among its competing phases.", "In our tests r²SCAN made most magnetic metals' net moments too large, a few by over half. A weak moment can be several times too large, and even a large one may not be real."], "caution": "Some of these results are doubtful; see the notes after them.", "values": {"magnetic_order": "ferromagnetic", "kind_of_order_is_decided_in_this_method": true, "net_moment_μB_per_formula_unit": 1.05, "magnetisation_T": 0.12, "site_moments_μB": {"Sc1": -0.06, "Sc2": -0.11, "Co": 1.57, "Pt1": 0.11, "Pt3": 0.06}, "spin_polarisation_at_fermi_level_percent": 34, "with_spin_orbit": {"sizes_of_spin_moments_μB": {"Co": 1.55}, "net_spin_moment_μB_per_formula_unit": 0.98}, "without_it_on_the_same_k_points": {"sizes_of_spin_moments_μB": {"Co": 1.55}, "net_spin_moment_μB_per_formula_unit": 0.99}, "list_of_orders": [{"order": "parallel spins", "energy_meV_per_magnetic_atom": 0}, {"order": "spins opposed in none of the Co–Co pairs at 3.24 Å, none at 4.58 Å and half at 6.52 Å", "energy_meV_per_magnetic_atom": 22}, {"order": "spins opposed in none of the Co–Co pairs at 3.24 Å, 1/3 at 4.58 Å and none at 6.52 Å", "energy_meV_per_magnetic_atom": 25}, {"order": "spins opposed in half of the Co–Co pairs at 3.24 Å, all at 4.58 Å and none at 6.52 Å", "energy_meV_per_magnetic_atom": 61}, {"order": "spins opposed in all of the Co–Co pairs at 3.24 Å, none at 4.58 Å and none at 6.52 Å", "energy_meV_per_magnetic_atom": 104}]}, "structure": {"cell": {"a": 4.605, "b": 13.82, "c": 6.446}, "sites": [["Sc", "4k", 0, 0, 0.2474], ["Sc", "8n", 0, 0.3309, 0.2443], ["Co", "4i", 0, 0.1666, 0], ["Pt", "2b", 0.5, 0, 0], ["Pt", "2c", 0.5, 0, 0.5], ["Pt", "4j", 0, 0.1647, 0.5]], "relaxed_in": "r²SCAN", "starting_structure": "a calculated one from the Alexandria database"}, "ground_state": {"method": "r²SCAN", "program": "dft", "energy_above_hull_meV_per_atom": 2}, "notes_on_the_results": {"notes": ["By their coarse meshes of k-points, the list's energies can be several meV off.", "This is the lowest state found from 14 collinear starts. The list's distances and energies, per Co, are from rougher runs with fewer k-points, on the structure relaxed from parallel spins. With the two compared states relaxed and with the full k-points, the best other state (spins opposed in none of the pairs at 3.24 Å, 1/3 at 4.58 Å and none at 6.52 Å) lies 22 meV per Co higher. The list leaves out further states, from +82 up."]}}